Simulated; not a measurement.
{"formula": "ZrCl3", "space_group": "C2/m", "property": "infrared spectrum", "method": {"name": "r²SCAN+rVV10, from the harmonic vibrations at Γ and the Born charges, with the response to a field in r²SCAN", "program": "dft", "known_error": "In our tests of r²SCAN on 200 measured infrared and Raman lines of 41 crystals, half of the frequencies were within 1.6% and nine in ten within 7%, soft ones worst, but no intensity was compared with a measurement."}, "notes": ["By symmetry, the optical modes are 6Ag + 6Bg, seen in Raman spectra alone; and 4Au + 5Bu, seen in infrared spectra alone.", "Only a few kinds of bond are examined in naming a mode's motion, so it may also stretch others.", "The lines are at their harmonic, transverse frequencies. Stability away from Γ wasn't calculated. Intensities are areas, averaged over directions and for a mole of the formula as it's written. A relative one has the largest as 100, and is null where symmetry forbids the line. Brackets give the direction of the field that is absorbed. Only the main shares of the kinetic energy are given."], "caution": "The crystal's structure or ground state is in some doubt; see the notes after the results.", "values": {"infrared_active_lines": 9, "strongest_line_cm-1": 284, "its_intensity_km_per_mol": 296, "total_intensity_km_per_mol": 672, "highest_polar_longitudinal_frequency_cm-1": 366, "lines": [{"frequency_cm-1": 87, "symmetry": "Bg", "relative_intensity": null, "raman_active": true, "kinetic_energy": "Cl 77%, Zr 23%"}, {"frequency_cm-1": 88, "symmetry": "Bu (⊥ b)", "relative_intensity": 3, "raman_active": false, "kinetic_energy": "Cl 89%"}, {"frequency_cm-1": 97, "symmetry": "Ag", "relative_intensity": null, "raman_active": true, "kinetic_energy": "Cl 100%"}, {"frequency_cm-1": 109, "symmetry": "Bg", "relative_intensity": null, "raman_active": true, "kinetic_energy": "Zr 55%, Cl 45%"}, {"frequency_cm-1": 114, "symmetry": "Bu (⊥ b)", "relative_intensity": 5, "raman_active": false, "kinetic_energy": "Cl 85%"}, {"frequency_cm-1": 128, "symmetry": "Au (∥ b)", "relative_intensity": 2, "raman_active": false, "kinetic_energy": "Cl 88%"}, {"frequency_cm-1": 133, "symmetry": "Ag", "relative_intensity": null, "raman_active": true, "kinetic_energy": "Cl 100%"}, {"frequency_cm-1": 151, "symmetry": "Bg", "relative_intensity": null, "raman_active": true, "kinetic_energy": "Cl 54%, Zr 46%"}, {"frequency_cm-1": 202, "symmetry": "Ag", "relative_intensity": null, "raman_active": true, "kinetic_energy": "Cl 67%, Zr 33%"}, {"frequency_cm-1": 204, "symmetry": "Bg", "relative_intensity": null, "raman_active": true, "kinetic_energy": "Cl 98%", "motion": "stretches Zr–Cl"}, {"frequency_cm-1": 205, "symmetry": "Bu (⊥ b)", "relative_intensity": 24, "raman_active": false, "kinetic_energy": "Cl 90%", "motion": "stretches Zr–Cl"}, {"frequency_cm-1": 209, "symmetry": "Au (∥ b)", "relative_intensity": 24, "raman_active": false, "kinetic_energy": "Cl 80%, Zr 20%", "motion": "stretches Zr–Cl"}, {"frequency_cm-1": 226, "symmetry": "Ag", "relative_intensity": null, "raman_active": true, "kinetic_energy": "Cl 70%, Zr 30%", "motion": "stretches Zr–Cl"}, {"frequency_cm-1": 252, "symmetry": "Au (∥ b)", "relative_intensity": 21, "raman_active": false, "kinetic_energy": "Cl 79%, Zr 21%", "motion": "stretches Zr–Cl"}, {"frequency_cm-1": 274, "symmetry": "Bg", "relative_intensity": null, "raman_active": true, "kinetic_energy": "Cl 63%, Zr 37%", "motion": "stretches Zr–Cl"}, {"frequency_cm-1": 279, "symmetry": "Au (∥ b)", "relative_intensity": 21, "raman_active": false, "kinetic_energy": "Cl 100%", "motion": "stretches Zr–Cl"}, {"frequency_cm-1": 284, "symmetry": "Bu (⊥ b)", "relative_intensity": 100, "raman_active": false, "kinetic_energy": "Cl 63%, Zr 37%", "motion": "stretches Zr–Cl"}, {"frequency_cm-1": 285, "symmetry": "Ag", "relative_intensity": null, "raman_active": true, "kinetic_energy": "Cl 85%", "motion": "stretches Zr–Cl"}, {"frequency_cm-1": 309, "symmetry": "Bg", "relative_intensity": null, "raman_active": true, "kinetic_energy": "Cl 63%, Zr 37%", "motion": "stretches Zr–Cl"}, {"frequency_cm-1": 318, "symmetry": "Ag", "relative_intensity": null, "raman_active": true, "kinetic_energy": "Cl 78%, Zr 22%", "motion": "stretches Zr–Cl"}, {"frequency_cm-1": 348, "symmetry": "Bu (⊥ b)", "relative_intensity": 25, "raman_active": false, "kinetic_energy": "Cl 65%, Zr 35%", "motion": "stretches Zr–Cl"}]}, "structure": {"cell": {"a": 6.303, "b": 10.613, "c": 6.071, "beta": 90.25}, "sites": [["Zr", "4g", 0, 0.1426, 0], ["Cl", "4i", 0.1731, 0, 0.7286], ["Cl", "8j", 0.1783, 0.3266, 0.7655]], "relaxed_in": "r²SCAN+rVV10", "starting_structure": "a calculated one from the Materials Project"}, "ground_state": {"method": "r²SCAN+rVV10", "program": "dft", "energy_above_hull_meV_per_atom": 4, "magnetic_order": "none", "kind_of_order_is_decided_in_this_method": false}, "notes_on_the_results": {"notes": ["The Born charges, as means over directions and each element's atoms, are 2.92 for Zr and −0.97 for Cl. A line's dipole needn't follow from the mean Born charges, since their principal values run from 2.10 to 4.04 for Zr and from −2.25 to −0.27 for Cl.", "The remaining notes are on the crystal's structure and ground state.", "The crystal's relaxation began in space group P-31m with 8 atoms in the primitive cell, and didn't keep that symmetry.", "A rougher run with a net moment of 1 μB held in the primitive cell lay 6.8 meV per atom lower, so a state with moments probably lies lower.", "At its size, the gap in r²SCAN+rVV10 is typically 20 to 40% too narrow, by our tests, and can be under half the real one."]}, "run_times": {"this_property": ["r²SCAN+rVV10 finite-difference Γ-point phonons with their ground state (8 atoms, 180 k-points): 97 s on 16 vCPUs (Intel Xeon).", "r²SCAN DFPT permittivity and Born charges with their ground state (8 atoms, 180 k-points, further k-points of its own for the field's response): 9 s on 16 vCPUs (AMD EPYC).", "Together these used 28 vCPU-minutes."]}}